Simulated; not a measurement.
{"step": "Al(CH3)3Cl* + Cu* → Al(CH3)2Cl* + Cu(CH3)*", "face": "Cu(111)", "about": "Part of a network of reactions for the thermal atomic layer deposition of Cu on itself. The slab was cut from the crystal at rev-vdW-DF2's lattice (a = 3.608 Å), and is 6.2 Å thick, with its lowest 50% of atoms held. In rev-vdW-DF2's tests of this slab with Cl, CO and an adatom, a finer k-mesh than the energies' moved an energy of adsorption by up to 0.02 eV (1.4%), a wider cell (where the site was the same) by 0.03 eV (2.2%), and more held layers by 0.04 eV (3.0%), where the percentages are of those energies' mean size.", "method": "Plane-wave PAW DFT in our DFT code. rev-vdW-DF2 made the structures and vibrations, from starts that learned potentials proposed, and r²SCAN+rVV10, optB88-vdW and RPBE are single points on those structures. optB88-vdW is close kin to rev-vdW-DF2, so their agreement shows little, and RPBE has no dispersion, so it binds large fragments too weakly. A star marks what is adsorbed. Each fragment is alone in its cell on a clean face, where a film that grows is crowded and rough. Energies are electronic, with no zero-point energy unless they say so. The slab is Cu64, with its lowest 32 atoms held, in a cell of 0.90 nm² by 25 Å, with a dipole correction. Its k-mesh is 2×2 shifted for structures and 4×4 shifted for energies, which are extrapolated from a Gaussian smearing of 0.2 eV. Each energy had a search for lower electronic states. rev-vdW-DF2's also tested for a magnet, and the other methods have spin only where it found one. Wavenumbers are with the slab held still, so by the reduced mass the stretch of a bond to one of its atoms is too low, by up to about half where that atom is much the lighter. Reactants and products are each at their lowest found, and apart, from runs that aren't among those timed here. For a metal complex that any cycle doses, a whole silane, H2, O2, O3 and N2O, that is only among the forms in which it lands from the gas. Atoms count as bonded within 1.22 times the sum of their covalent radii plus 0.1 Å, and hollows of different stacking aren't told apart.", "search": "The learned potential PET-MAD began 36 scans and 80 guesses with the bonds half made, and refined the lowest, which it also tried at 24 other places. Another learned potential climbed from 32 copies of the lowest tops. DFT tried 3 of the lowest paths, and a lower one may exist. Moves between sites and conformers are taken to be faster than the step. One calculator jumped between all these structures, which is the likely cause of any warning on its trajectory's energy.", "known_errors": ["Against 15 barriers of small molecules on Ru, Rh, Ir and NiAl, derived from measurements (three are those of functionals that match molecular beams, one of them RPBE), the mean absolute error was 0.41 eV (46% of the mean size) in rev-vdW-DF2, 0.50 (55%) in r²SCAN+rVV10, 0.35 (39%) in optB88-vdW and 0.16 (18%) in RPBE. On average rev-vdW-DF2 put the 7 from the gas 0.56 eV (77%) too low, the 5 splittings on the surface 0.29 eV (31%) too low and the 3 recombinations 0.28 eV (22%) too high. In rev-vdW-DF2, 29 differences between them of over 0.2 eV (0.87 on average) were 58% off, and 86% had the right sign. So rev-vdW-DF2 missed our pass mark (0.2 eV and 25%, with differences under 50% off and 85% right in sign). RPBE met it. Trends between faces are barely tested. No measured case had a halogen, a precursor or a large ligand, or was on Mo or a silicide.", "In all 26 whole reactions that were checked against tabulated enthalpies (of metal halides, carbonyls and RuO₄), all four methods put the way from the gaseous precursor to the film too far uphill, by a mean 1.6 to 1.9 eV a molecule (47% to 57% of the mean size). Their spread doesn't show this error, and how it's shared among the steps is unknown.", "A random 162 steps were searched again on PET-MAD alone, about three times as hard and from another seed. In rev-vdW-DF2 its top was over 0.1 eV lower (about 14% of a typical barrier) in 24, and that much higher in 11. Only 10 of the lower ones were converged saddles that lead to the products, and those were at most 0.5 eV lower.", "As a test of the program alone, VASP made r²SCAN+rVV10 single points on the same structures for 1099 steps of smaller fragments without spin. Its barriers differed from our DFT code's by a mean 0.004 eV (0.6% of their mean size), and by at most 0.03."], "outcome": "The top is a saddle that was converged on DFT's forces, with a negative curvature along its mode. DFT relaxations from its two sides gave the structures before and after it. Those could stop at 0.05 eV/Å, so either may be a shelf and no true minimum. It's the highest point of a path of several stages, not all of which DFT followed.", "top_above_the_reactants_eV": {"rev-vdW-DF2": 0.01, "r²SCAN+rVV10": 0.08, "optB88-vdW": 0.02, "RPBE": -0.1, "range": "0.18 eV, of values near zero (0.07 eV without RPBE)"}, "reaction_energy_eV": {"rev-vdW-DF2": -0.52, "r²SCAN+rVV10": -0.55, "optB88-vdW": -0.46, "RPBE": -0.54, "range": "0.09 eV, 17% of their mean size (0.09 eV without RPBE)", "signs": "agree"}, "rates": {"about": "By transition-state theory, at kT/h over the highest in free energy of the top and the two sides, with no tunnelling, diffusion or count of equivalent paths. Where two fragments meet, a constant is per site, and is to be multiplied by both coverages. The adsorbate's atoms vibrate harmonically on a rigid slab, with imaginary modes and those under 50 cm⁻¹ raised to that, which understates the entropy of what is loosely bound.", "°C": [200, 300, 400], "forward": {"rev-vdW-DF2_zero_point_change_to_the_top_eV": 0.04, "rev-vdW-DF2_prefactor_over_the_top_at_300_°C_per_s": "1.8e+12", "log10_rate_constant_per_s": {"rev-vdW-DF2": [11.8, 11.8, 11.9], "r²SCAN+rVV10": [11.0, 11.2, 11.4], "optB88-vdW": [11.7, 11.8, 11.8], "RPBE": [12.9, 12.8, 12.7], "range": [1.9, 1.6, 1.3], "range_without_RPBE": [0.8, 0.6, 0.5]}}, "backward": {"rev-vdW-DF2_zero_point_change_to_the_top_eV": 0.01, "rev-vdW-DF2_prefactor_over_the_top_at_300_°C_per_s": "6.7e+11", "log10_rate_constant_per_s": {"rev-vdW-DF2": [6.1, 7.1, 7.8], "r²SCAN+rVV10": [5.0, 6.2, 7.0], "optB88-vdW": [6.6, 7.5, 8.2], "RPBE": [7.0, 7.8, 8.4], "range": [2.0, 1.6, 1.4], "range_without_RPBE": [1.6, 1.3, 1.2]}}}, "in_rev-vdW-DF2": {"apart": {"Al(CH3)3Cl*": "Cl to 2 Cu", "Cu*": "Cu to 3 Cu", "Al(CH3)2Cl*": "Al to 3 Cu; Cl to 1 Cu", "Cu(CH3)*": "Cu to 3 Cu"}, "along_the_path": {"before": {"eV_against_the_top_on_the_structures_mesh": -0.64, "parting_Al1–C10_Å": 2.16, "forming_C10–Cu15_Å": 2.01, "bonded": "Cl to 1 Cu; Cu to 3 Cu"}, "top": {"eV_against_the_top_on_the_structures_mesh": 0.0, "parting_Al1–C10_Å": 3.48, "forming_C10–Cu15_Å": 1.96, "bonded": "Cu to 3 Cu"}, "after": {"eV_against_the_top_on_the_structures_mesh": -0.8, "parting_Al1–C10_Å": 5.02, "forming_C10–Cu15_Å": 1.95, "bonded": "Al to 3 Cu; Cu to 3 Cu"}}, "at_the_top": {"bonds_to_the_slab_Å": {"Cu15–Cu(s)": [2.41, 2.5, 2.54]}, "own_bonds_Å": {"Al1–C2": 1.95, "Al1–C6": 1.95, "Al1–Cl14": 2.21, "Al1–Cu15": 2.78, "C10–Cu15": 1.96, "Cl14–Cu15": 2.43}, "bader_charge_e": -0.05, "bader_charges_e": {"Al1": 2.21, "C2": -0.74, "C6": -0.72, "C10": -0.25, "Cl14": -0.77, "Cu15": 0.19}, "work_function_eV": {"clean": 5.02, "with_it": 4.53}, "d_band_centre_of_the_bonded_atoms_when_clean_eV": -2.44, "largest_move_of_a_slab_atom_Å": 0.04, "wavenumbers_cm-1": "42i 15 30 36 52 65 79 89 93 122 129 135 149 153 156 168 200 372 466 568 577 592 602 617 670 700 718 1082 1164 1184 1357 1374 1379 1381 1402 1404 2897 2904 2932 2965 2977 2983 2998 3036 3038", "structure_Å": "Al1 0.00 0.00 3.76; C2 -0.99 -1.59 3.22; H3 -1.48 -2.02 4.11; H4 -0.33 -2.38 2.80; H5 -1.78 -1.38 2.48; C6 1.34 -0.02 5.17; H7 2.25 -0.55 4.85; H8 0.93 -0.58 6.03; H9 1.64 0.98 5.52; C10 2.61 2.13 2.88; H11 3.11 1.17 3.06; H12 2.29 2.59 3.83; H13 3.32 2.80 2.37; Cl14 -1.10 1.89 3.43; Cu15 0.86 1.97 2.00; Cu(s) -0.47 1.31 -0.01; Cu(s) 2.11 1.32 0.04; Cu(s) 0.82 3.54 0.00"}}, "notes": ["In RPBE the top lies below the reactants or the products, so the barrier is only the rise to the higher of those."], "notes_on_the_results": {"doubts": ["The minimum just after the top lies 0.21 eV below the products apart, so the way back from there is that much higher."]}, "run_times": ["a search for a fragment's poses with the learned potential PET-MAD (78 atoms): 1,031 s on 16 vCPUs (AMD EPYC).", "a search for a step's saddles with the learned potential PET-MAD (79 atoms): 3,405 s on 16 vCPUs (AMD EPYC).", "rev-vdW-DF2 search for a saddle and its ends in our DFT code, with the learned potential PET-MAD choosing the steps (79 atoms): 9,238 s on 16 vCPUs (Intel Xeon).", "rev-vdW-DF2 relaxation of a slab in our DFT code (64 atoms): 33 s on 16 vCPUs (AMD EPYC).", "rev-vdW-DF2 single point on a slab in our DFT code, with a search for lower electronic states, 3 runs (64 to 79 atoms): 22 to 626 s each on 16 vCPUs (AMD EPYC, Intel Xeon).", "r²SCAN+rVV10 single point on a slab in our DFT code, with a search for lower electronic states, 2 runs (64 to 79 atoms): 210 to 439 s each on 16 vCPUs (AMD EPYC, Intel Xeon).", "optB88-vdW single point on a slab in our DFT code, with a search for lower electronic states, 2 runs (64 to 79 atoms): 73 to 123 s each on 16 vCPUs (Intel Xeon).", "RPBE single point on a slab in our DFT code, with a search for lower electronic states, 2 runs (64 to 79 atoms): 50 to 53 s each on 16 vCPUs (AMD EPYC).", "searches for saddles and their ends with a learned potential, and not DFT (79 atoms): 20 s on one shared H100.", "rev-vdW-DF2 force constants of an adsorbate by finite differences in our DFT code, 3 runs (79 atoms): 327 to 1,589 s each on 16 vCPUs (AMD EPYC, Intel Xeon)."]}